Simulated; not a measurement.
{"formula": "Ga5As3Se3", "space_group": "Pmm2", "property": "refractive index and optical absorption", "method": {"name": "r²SCAN+rVV10 by independent particles, moved to HSE06's gap, without excitons, local fields, phonons or spin–orbit coupling", "program": "dft", "known_error": "In our tests on 54 crystals with direct gaps over 1.2 eV, it missed the refractive index measured below the gap by 3% on average, while Abbe numbers were about a quarter too high, and absorption near the edge was often only half the measured."}, "notes": ["The onsets share the error of HSE06's gap. In our tests on 150 semiconductors to which it gave 1 to 4 eV, HSE06 missed the measured gap by 0.3 eV on average, and was up to about 1 eV too narrow in ionic ones."], "caution": "Some of these results are doubtful; see the notes after them.", "values": {"refractive_index_at_long_wavelengths": 2.91, "electronic_permittivity": 8.48, "refractive_index_at_589_nm": 3.31, "refractive_index_at_589_nm_by_polarisation": {"along a": 3.26, "along b": 3.31, "along c": 3.35}, "birefringence_at_long_wavelengths": 0.027, "birefringence_at_589_nm": 0.086, "abbe_number": null, "onset_of_direct_absorption_at_1_per_μm_eV": 1.99, "onset_above_band_gap_eV": 0.52, "onset_of_direct_absorption_at_10_per_μm_eV": 2.98, "direct_absorption_at_589_nm_per_μm": 2.1, "efficiency_of_an_ideal_solar_cell_0.5_μm_thick_by_direct_absorption_percent": 19.3}, "structure": {"cell": {"a": 3.932, "b": 11.768, "c": 5.62}, "sites": [["Ga", "1a", 0, 0, 0], ["Ga", "2g", 0, 0.3419, 0.0079], ["Ga", "2h", 0.5, 0.1695, 0.5033], ["As", "1c", 0.5, 0, 0.2541], ["As", "2g", 0, 0.1718, 0.7573], ["Se", "1b", 0, 0.5, 0.7553], ["Se", "2h", 0.5, 0.3454, 0.2768]], "relaxed_in": "r²SCAN+rVV10", "starting_structure": "a calculated one, made by putting other elements into a structure from the Materials Project or the Crystallography Open Database and relaxing it with the learned potential PET-OMat"}, "ground_state": {"method": "r²SCAN+rVV10", "program": "dft", "energy_above_hull_meV_per_atom": 7, "magnetic_order": "none"}, "notes_on_the_results": {"notes": ["Every transition is moved up by 0.53 eV, which makes the least direct gap 1.47 eV, as in HSE06. That is also its band gap.", "The transition across r²SCAN+rVV10's least direct gap, at Γ, is weak: its Kane energy 2|p|²/m is 0.69 eV, as a mean over polarisations (2.1 along a, 0.00 along b and 0.00 along c). The first transition at that point whose mean Kane energy is 1 eV or more lies 0.42 eV higher.", "Direct absorption that is under 1 per μm, but can still matter in a thick piece, begins at the least direct gap of 1.47 eV.", "Some polarisation reaches 1 per μm at 1.85 eV, and at 2.10 eV all of them do, a spread of 0.25 eV. By axis, it is first reached at 1.85 eV along a, 2.05 eV along b and 2.10 eV along c.", "Up to 8 eV, the mean ε₂, smoothed, has a peak of 17 at 5.6 eV.", "Light of 589 nm lies above the direct gap, so the index there is the real part of a complex one, which we haven't tested and which can change fast with the wavelength. The mean index rises by 0.2004 from 656 to 486 nm, for an Abbe number of 11.5, which doesn't count, since the crystal absorbs at or near those wavelengths.", "Sunlight (AM1.5G) offers 30.0 mA/cm² above the band gap of 1.47 eV, of which a film 500 nm thick on a mirror, with no reflection at its front, absorbs 18.1. With only the radiative loss of a perfect absorber with that gap, a film's efficiency would be 19.3%.", "The remaining notes are on the crystal's structure and ground state.", "At its size, the gap in r²SCAN+rVV10 is typically 20 to 40% too narrow, by our tests, and can be under half the real one."]}, "run_times": {"this_property": ["HSE06 single point with band energies (11 atoms, 64 k-points, bands at 1 k-point): 50 s on 16 vCPUs (AMD EPYC).", "r²SCAN+rVV10 single point with independent-particle optics, 2 runs (11 atoms, 150 k-points): 52 s (1 k-point for the optics, 17 empty bands) and 17 min (49 empty bands) on 4 vCPUs (AMD EPYC).", "Together these used 87 vCPU-minutes."]}}